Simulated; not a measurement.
{"property": "binding energies and charge levels of a defect pair", "host": "anatase TiO₂", "formula": "TiO2", "space_group": "I4_1/amd", "defect": "Nb on a site of Ti next to a vacancy of O", "symbol": "Nb_Ti–v_O", "method": "The defects' values and the gaps are calculated by DFT, and not measured. The main ones are the hybrid HSE06's, with r²SCAN's beside them where those were obtained. The program is the DFT code, a plane-wave PAW code, at 420 eV, with one mean-value k-point in each supercell. In every functional the cell is held at r²SCAN's lattice, and the host's sites and the distances between them are r²SCAN's. At each charge r²SCAN relaxed many starts in the small cell (sites, bonds made or broken, spins and random moves), and the best of those in the main cell. HSE06 then relaxed the best few at the charges that might be stable, with further starts where a carrier might settle on one atom. Charged cells have Kumagai and Oba's correction (Phys. Rev. B 89, 195205), by our own code, with the static permittivity. Band edges are the perfect crystal's in the same functional, a hybrid's from a coarse mesh plus r²SCAN's change to a fine one, and they aren't shifted to the measured gap. As a check of the size, r²SCAN's lowest structures were relaxed again in the large cell. There is no spin–orbit coupling, dispersion term or vibrational energy. Each run's spin is collinear and fixed. Open shells with no net spin were tried only on dangling bonds in a covalent crystal, or where some moments had turned over by themselves. Holes on separate anions were mostly tried only with parallel spins, so their net spin is undecided.", "known_error": "Against 60 measured levels of pairs, most of them in Si and none a deep one in an oxide, this method's HSE06 missed by 0.09 eV on average and by at most 0.42, so close levels or spins may be in the wrong order, and 14 of the 60 came out metastable or at or beyond a band's edge. Against 18 measured binding energies HSE06 missed by 0.21 eV on average and by at most 0.74, nearly always binding too strongly. Other functionals' values weren't checked against measurements. Levels in wide-gap oxides and nitrides are probably less sure, since they move with the share of exact exchange. The large cell moved about 95% of r²SCAN's levels and bindings by 0.09 eV or less, though it tends to move a layered host's further. Searching 61 defects again, with three times the random moves, found a lower state in HSE06 for 5 of them, by 0.2 to 0.5 eV, and at 7 of 183 stable charges.", "definitions": "The two parts are nearest neighbours of their kinds of site, and an interstitial lies beside its partner or on an atom beside it. A binding energy is the separate parts' energy less the pair's, so it's positive where they attract. At a fixed charge the parts share it in the cheapest way that their counted states allow, which may leave a hole (h⁺) or an electron (e⁻) to the crystal. At a given Fermi level each has its own stable charge, and electrons come and go at that level. A neutral defect is the lowest of its neutral state and its charged ones with their carriers given to the crystal, at the band's edge or self-trapped. Each charge has the lowest sites, shape and spin that were found for it, so a level may join states on unlike sites. Levels are thermodynamic. Stable charges, structures and unlabelled values are HSE06's. A level at or just beyond an edge is of a localised state, and may lie inside the real gap, above all where HSE06's is too narrow. Another functional's values are for the same charges, from its own valence band, and may lie outside its own gap. They're left out where no such state was obtained in it, or its lowest isn't counted. A state isn't counted if a carrier has over 30% of its weight spread on the far half of the atoms, so shallow, hydrogen-like levels are missing, and such a donor or acceptor shows as charged across the gap. Nor is one in which the host breaks down at an extreme charge, by joining its anions with more holes than the parts bring or by further atoms leaving their sites, though most that have a milder charge's shape do count, as do most pairs with v_O at +2. Such states weren't searched in full. A state's energy is its cell's less the perfect cell's, with its electrons exchanged at the valence band's top and no reservoir for its atoms. Its nearest atoms are in Å from its middle. An atom's moment is the spin in its share of the cell, which can be a neighbour's dangling bond's. A small v is a vacancy.", "notes_with_values_in_HSE06_unless_they_name_another_method": ["Some of these results are doubtful; see the notes after them."], "band_gap_eV": {"HSE06": 3.65, "r2SCAN": 2.53}, "binding_energies": {"at_fixed_charge": [{"reaction": "Nb_Ti(+1) + v_O(+2) → Nb_Ti–v_O(+3)", "binding_eV": {"HSE06": -0.45, "r2SCAN": -0.39, "r2SCAN_in_the_large_cell": -0.39}}], "by_fermi_level_in_HSE06": [{"fermi_level": "the host's own trapped hole's", "reaction": "Nb_Ti(+1) + v_O(+2) → Nb_Ti–v_O(+3)", "binding_eV": {"HSE06": -0.45}}, {"fermi_level": "mid-gap", "reaction": "Nb_Ti(+1) + v_O(+2) → Nb_Ti–v_O(+3)", "binding_eV": {"HSE06": -0.45}}, {"fermi_level": "the conduction band's bottom", "reaction": "Nb_Ti(+1) + v_O(+2) → Nb_Ti–v_O(+3)", "binding_eV": {"HSE06": -0.45}}], "between_neutral_defects_in_HSE06": {"binding_eV": {"HSE06": -0.45}, "with_their_carriers_in_the_crystal": ["Nb_Ti–v_O(+3)", "Nb_Ti(+1)", "v_O(+2)"]}, "further_apart_in_r2SCAN": {"charge": 3, "about": "Some pairings beyond nearest neighbours, on the nearest pair's kinds of site, each relaxed once at its spin, with no search. A negative energy means that it's bound more strongly.", "pairings": [{"sites_apart_Å": 3.87, "energy_above_the_nearest_pair_eV": {"r2SCAN": -0.25}}, {"sites_apart_Å": 4.24, "energy_above_the_nearest_pair_eV": {"r2SCAN": -0.33}}, {"sites_apart_Å": 4.27, "energy_above_the_nearest_pair_eV": {"r2SCAN": -0.35}}, {"sites_apart_Å": 4.27, "energy_above_the_nearest_pair_eV": {"r2SCAN": -0.15}}]}}, "stable_charges_in_HSE06": [3], "charge_transition_levels": [], "levels_at_or_just_beyond_an_edge_in_HSE06": [{"transition": "(+3/+2)", "above_valence_band_eV": {"HSE06": 3.69}, "below_conduction_band_in_HSE06_eV": -0.04}], "parts_alone": {"Nb_Ti": {"stable_charges_in_HSE06": [1], "charge_transition_levels": []}, "v_O": {"stable_charges_in_HSE06": [2], "charge_transition_levels": []}}, "states": [{"method": "HSE06", "charge": 3, "stable_for_fermi_levels_eV": [0.0, 3.65], "net_spin_μB": 0, "structure": "One Nb lies on a 6-fold site of Ti, with 5 O at 1.84 to 1.95 Å. A 3-fold site of O is empty, 2.17 Å from the Nb. Of the host's other atoms, these have drawn apart: Ti–O from 1.93 to 2.92 Å.", "energy_eV": {"HSE06": -1494.966}, "of_which_Kumagai_Oba_correction_eV": 0.312, "nearest_atoms": ["Nb 0.07 0.00 1.08", "O -1.39 0.00 -0.03", "O 1.75 0.00 0.26", "O -0.07 0.00 2.98", "O -0.02 1.92 1.39", "O -0.02 -1.93 1.39", "Ti -2.27 -0.01 -1.66", "Ti 2.16 -0.01 -1.66", "O 1.72 1.83 -1.92", "O 1.73 -1.84 -1.91"]}, {"method": "HSE06", "charge": 2, "stable_for_fermi_levels_eV": null, "net_spin_μB": 1, "structure": "One Nb lies on a 6-fold site of Ti, with 5 O at 1.84 to 1.96 Å. A 3-fold site of O is empty, 2.17 Å from the Nb. Of the host's other atoms, these have drawn apart: Ti–O from 1.93 to 3.12 Å. Its largest moments, in μB, are 0.83 on Ti.", "energy_eV": {"HSE06": -1491.28}, "of_which_Kumagai_Oba_correction_eV": 0.161}, {"method": "HSE06", "charge": 1, "stable_for_fermi_levels_eV": null, "net_spin_μB": 0, "structure": "One Nb lies on a 6-fold site of Ti, with 5 O at 1.92 to 2.04 Å. A 3-fold site of O is empty, 1.93 Å from the Nb.", "energy_eV": {"HSE06": -1487.366}, "of_which_Kumagai_Oba_correction_eV": 0.043}, {"method": "HSE06", "charge": 0, "stable_for_fermi_levels_eV": null, "net_spin_μB": 1, "structure": "One Nb lies on a 6-fold site of Ti, with 5 O at 1.93 to 2.05 Å. A 3-fold site of O is empty, 1.91 Å from the Nb. Its largest moments, in μB, are 0.71 on Ti.", "energy_eV": {"HSE06": -1483.392}, "of_which_Kumagai_Oba_correction_eV": 0}], "search": {"charges_tried": [-1, 0, 1, 2, 3, 4, 5], "r2SCAN_relaxations_in_the_small_cell": 341, "r2SCAN_relaxations_in_the_main_cell": 26, "HSE06_relaxations": 20}, "host_crystal": {"lattice": "relaxed in r²SCAN", "primitive_cell_Å": ["-3.7778 0.0000 0.0000", "0.0000 -3.7778 0.0000", "1.8889 1.8889 4.7916"], "atoms_Å": ["Ti 0.0000 -0.9445 1.1979", "Ti -1.8889 -0.9445 3.5937", "O 0.0000 -2.8334 0.7885", "O -1.8889 0.9445 4.0031", "O 0.0000 -0.9445 3.1843", "O -1.8889 -0.9445 1.6073"], "static_permittivity_in_r2SCAN_xx_yy_zz": [57.0, 57.0, 27.0], "supercells": {"small": {"atoms": 72, "nearest_image_Å": 9.6}, "main": {"atoms": 162, "nearest_image_Å": 12.8, "matrix": [[2, -1, 2], [1, -2, -2], [4, 1, 1]], "k_point": [0.23, -0.23, -0.208]}, "large": {"atoms": 324, "nearest_image_Å": 16.5}}}, "notes_on_the_results": {"notes_with_values_in_HSE06_unless_they_name_another_method": ["Nb_Ti–v_O(+5) has a state in which atoms of the host have joined or left their sites to take the further holes, which isn't counted. It would lie under the less positive charges for a Fermi level below 0.64 eV.", "Nb_Ti(+3) has a state in which atoms of the host have joined or left their sites to take the further holes, which isn't counted. It would lie under the less positive charges for a Fermi level below 0.75 eV.", "In HSE06 the host traps a hole by itself, 0.51 eV from the band's edge, so a further one that a defect holds no more than 0.05 eV deeper isn't counted."]}, "run_times": ["search of many r²SCAN relaxations, four at a time, in the small cell, 12 runs (71 to 72 atoms): 358 to 1,566 s each on 16 vCPUs (AMD EPYC).", "r²SCAN relaxation, in the main cell, 32 runs: 55 to 409 s each on 8 vCPUs (AMD EPYC).", "HSE06 band edges, in the primitive cell (6 atoms): 9 s on 32 vCPUs (AMD EPYC).", "r²SCAN band edges, in the primitive cell, 2 runs (6 atoms): 6 to 23 s each on 32 vCPUs (AMD EPYC).", "HSE06 relaxation, in the main cell, 21 runs: 6 to 46 s each on one H100.", "HSE06 relaxation, in the main cell, which ended unfinished, 2 runs: 35 s each on one H100.", "r²SCAN relaxation, in the large cell, 4 runs: 5 to 16 s each on one H100."]}